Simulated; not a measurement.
{"series": "Responses to fields and strains: Fluorite oxides with 2 Al on cation sites and 1 anion vacancy, in a cell of 32 formula units, as a (111) film at -1% strain", "what_changes": "the host", "about": "These values are gathered from the members' own records, and the series may have further members that aren't given here. A pair of members is compared in the methods that have both. The methods disagree on it if two put it in opposite orders, each by more than any stated margin, and it's otherwise too close to tell if one is within that margin. Signs are counted likewise. A percentage is null where the mean size is within the margin. Agreement between methods doesn't show that they're right.", "quantities": [{"quantity": "the polar phase's static permittivity normal to the film", "methods_and_checks": ["DFT, for one domain at 0 K, from structures that the learned potential PET-MAD proposed. Each functional has its own relaxations. Against measurements, the static permittivity of stress-free cells in r²SCAN+rVV10 had errors of −31 to +145% (8 values) in HfO2 and its alloys and −11 to +27% (6 values) in ZrO2 and its alloys."], "members": [{"member": "Hf0.5Zr0.5O2", "r²SCAN+rVV10": 26.9, "r²SCAN": 27.3, "PBEsol": 28.1, "LDA": 26.9}, {"member": "HfO2", "r²SCAN+rVV10": 24.3, "r²SCAN": 24.7, "PBEsol": 25.6, "LDA": 24.9}, {"member": "ZrO2", "note": "In r²SCAN+rVV10 and r²SCAN the polar cell lies 25 to 28% of the way from the pure phase to the tetragonal phase, so its piezoelectric constants can be far from an undistorted one's.", "r²SCAN+rVV10": 32.9, "r²SCAN": 34.0, "PBEsol": 36.9, "LDA": 39.0}], "agreement": {"margin": 0.3, "all methods": {"on_each_member's_sign": {"agree": 3, "disagree": 0}, "on_each_pair's_order": {"agree": 3, "disagree": 0}}, "r²SCAN against r²SCAN+rVV10": {"on_each_member's_sign": {"agree": 3, "disagree": 0}, "on_each_pair's_order": {"agree": 3, "disagree": 0}, "mean_difference": 0.633, "mean_absolute_difference_as_percent_of_the_mean_size": 2.3, "mean_absolute_difference_in_changes_between_members_as_percent_of_their_mean_size": 8.1}, "PBEsol against r²SCAN+rVV10": {"on_each_member's_sign": {"agree": 3, "disagree": 0}, "on_each_pair's_order": {"agree": 3, "disagree": 0}, "mean_difference": 2.17, "mean_absolute_difference_as_percent_of_the_mean_size": 7.7, "mean_absolute_difference_in_changes_between_members_as_percent_of_their_mean_size": 32.6}, "LDA against r²SCAN+rVV10": {"on_each_member's_sign": {"agree": 3, "disagree": 0}, "on_each_pair's_order": {"agree": 3, "disagree": 0}, "mean_difference": 2.23, "mean_absolute_difference_as_percent_of_the_mean_size": 8.0, "mean_absolute_difference_in_changes_between_members_as_percent_of_their_mean_size": 70.9}}}, {"quantity": "the polar phase's e33, in C/m²", "methods_and_checks": ["DFT, for one domain at 0 K, from structures that the learned potential PET-MAD proposed. Each functional has its own relaxations. Signs are for an axis along the polarisation, as counted from the fluorite structure. This quantity wasn't checked against measurements in HfO2 or ZrO2."], "members": [{"member": "Hf0.5Zr0.5O2", "r²SCAN+rVV10": -1.96, "r²SCAN": -1.54, "PBEsol": -1.77, "LDA": -1.87}, {"member": "HfO2", "r²SCAN+rVV10": -1.62, "r²SCAN": -1.47, "PBEsol": -1.45, "LDA": -1.52}, {"member": "ZrO2", "note": "In r²SCAN+rVV10 and r²SCAN the polar cell lies 25 to 28% of the way from the pure phase to the tetragonal phase, so its piezoelectric constants can be far from an undistorted one's.", "r²SCAN+rVV10": -2.24, "r²SCAN": -1.84, "PBEsol": -2.71, "LDA": -4.06}], "agreement": {"margin": 0.015, "all methods": {"on_each_member's_sign": {"agree": 3, "disagree": 0}, "on_each_pair's_order": {"agree": 3, "disagree": 0}}, "r²SCAN against r²SCAN+rVV10": {"on_each_member's_sign": {"agree": 3, "disagree": 0}, "on_each_pair's_order": {"agree": 3, "disagree": 0}, "mean_difference": 0.323, "mean_absolute_difference_as_percent_of_the_mean_size": 16.7, "mean_absolute_difference_in_changes_between_members_as_percent_of_their_mean_size": 43.5}, "PBEsol against r²SCAN+rVV10": {"on_each_member's_sign": {"agree": 3, "disagree": 0}, "on_each_pair's_order": {"agree": 3, "disagree": 0}, "mean_difference": -0.0367, "mean_absolute_difference_as_percent_of_the_mean_size": 14.3, "mean_absolute_difference_in_changes_between_members_as_percent_of_their_mean_size": 106.5}, "LDA against r²SCAN+rVV10": {"on_each_member's_sign": {"agree": 3, "disagree": 0}, "on_each_pair's_order": {"agree": 3, "disagree": 0}, "mean_difference": -0.543, "mean_absolute_difference_as_percent_of_the_mean_size": 34.5, "mean_absolute_difference_in_changes_between_members_as_percent_of_their_mean_size": 309.7}}}, {"quantity": "the polar phase's d33 with its plane clamped, in pm/V", "methods_and_checks": ["DFT, for one domain at 0 K, from structures that the learned potential PET-MAD proposed. Each functional has its own relaxations. Signs are for an axis along the polarisation, as counted from the fluorite structure. This quantity wasn't checked against measurements in HfO2 or ZrO2."], "members": [{"member": "Hf0.5Zr0.5O2", "r²SCAN+rVV10": -7.24, "r²SCAN": -6.96, "PBEsol": -6.61, "LDA": -5.76}, {"member": "HfO2", "r²SCAN+rVV10": -5.22, "r²SCAN": -5.36, "PBEsol": -4.9, "LDA": -4.47}, {"member": "ZrO2", "note": "In r²SCAN+rVV10 and r²SCAN the polar cell lies 25 to 28% of the way from the pure phase to the tetragonal phase, so its piezoelectric constants can be far from an undistorted one's.", "r²SCAN+rVV10": -9.6, "r²SCAN": -11.52, "PBEsol": -13.26, "LDA": -17.76}], "agreement": {"margin": 0.05, "all methods": {"on_each_member's_sign": {"agree": 3, "disagree": 0}, "on_each_pair's_order": {"agree": 3, "disagree": 0}}, "r²SCAN against r²SCAN+rVV10": {"on_each_member's_sign": {"agree": 3, "disagree": 0}, "on_each_pair's_order": {"agree": 3, "disagree": 0}, "mean_difference": -0.593, "mean_absolute_difference_as_percent_of_the_mean_size": 10.6, "mean_absolute_difference_in_changes_between_members_as_percent_of_their_mean_size": 50.2}, "PBEsol against r²SCAN+rVV10": {"on_each_member's_sign": {"agree": 3, "disagree": 0}, "on_each_pair's_order": {"agree": 3, "disagree": 0}, "mean_difference": -0.903, "mean_absolute_difference_as_percent_of_the_mean_size": 20.9, "mean_absolute_difference_in_changes_between_members_as_percent_of_their_mean_size": 97.9}, "LDA against r²SCAN+rVV10": {"on_each_member's_sign": {"agree": 3, "disagree": 0}, "on_each_pair's_order": {"agree": 3, "disagree": 0}, "mean_difference": -1.98, "mean_absolute_difference_as_percent_of_the_mean_size": 47.1, "mean_absolute_difference_in_changes_between_members_as_percent_of_their_mean_size": 220.1}}}, {"quantity": "the tetragonal phase's static permittivity normal to the film, with its fourfold axis at about 55° to the film's normal", "methods_and_checks": ["DFT, for one domain at 0 K, from structures that the learned potential PET-MAD proposed. Each functional has its own relaxations. Against measurements, the static permittivity of stress-free cells in r²SCAN+rVV10 had errors of −31 to +145% (8 values) in HfO2 and its alloys and −11 to +27% (6 values) in ZrO2 and its alloys."], "members": [{"member": "Hf0.5Zr0.5O2", "note": "In every method the tetragonal cell has distorted with the cell's own period, and only 46 to 61% of the Hf and Zr that could have eight bonds keep them. That can halve its permittivity.", "r²SCAN+rVV10": 38.3, "r²SCAN": 38.1, "PBEsol": 41.1, "LDA": 38.7}, {"member": "HfO2", "note": "In every method the tetragonal cell has distorted with the cell's own period, and only 30 to 34% of the Hf and Zr that could have eight bonds keep them. That can halve its permittivity.", "r²SCAN+rVV10": 27.7, "r²SCAN": 28.0, "PBEsol": 29.4, "LDA": 28.8}, {"member": "ZrO2", "r²SCAN+rVV10": 59.3, "r²SCAN": 95.4, "PBEsol": 70.2, "LDA": 40.0}], "agreement": {"margin": 0.4, "all methods": {"on_each_member's_sign": {"agree": 3, "disagree": 0}, "on_each_pair's_order": {"agree": 3, "disagree": 0}}, "r²SCAN against r²SCAN+rVV10": {"on_each_member's_sign": {"agree": 3, "disagree": 0}, "on_each_pair's_order": {"agree": 3, "disagree": 0}, "mean_difference": 12.1, "mean_absolute_difference_as_percent_of_the_mean_size": 29.2, "mean_absolute_difference_in_changes_between_members_as_percent_of_their_mean_size": 114.9}, "PBEsol against r²SCAN+rVV10": {"on_each_member's_sign": {"agree": 3, "disagree": 0}, "on_each_pair's_order": {"agree": 3, "disagree": 0}, "mean_difference": 5.13, "mean_absolute_difference_as_percent_of_the_mean_size": 12.3, "mean_absolute_difference_in_changes_between_members_as_percent_of_their_mean_size": 29.1}, "LDA against r²SCAN+rVV10": {"on_each_member's_sign": {"agree": 3, "disagree": 0}, "on_each_pair's_order": {"agree": 3, "disagree": 0}, "mean_difference": -5.93, "mean_absolute_difference_as_percent_of_the_mean_size": 16.6, "mean_absolute_difference_in_changes_between_members_as_percent_of_their_mean_size": 64.6}}}, {"quantity": "the monoclinic phase's static permittivity normal to the film, with its long axis (when stress-free) at about 55° to the film's normal, its twofold axis at about 55° to the film's normal and the normal within its acute angle", "methods_and_checks": ["DFT, for one domain at 0 K, from structures that the learned potential PET-MAD proposed. Each functional has its own relaxations. Against measurements, the static permittivity of stress-free cells in r²SCAN+rVV10 had errors of −31 to +145% (8 values) in HfO2 and its alloys and −11 to +27% (6 values) in ZrO2 and its alloys."], "members": [{"member": "Hf0.5Zr0.5O2", "note": "In every method the monoclinic cell lies 39 to 44% of the way from the pure phase to the tetragonal phase, so its permittivity can be far from an undistorted one's.", "r²SCAN+rVV10": 29.2, "r²SCAN": 24.4, "PBEsol": 24.9}, {"member": "HfO2", "note": "In every method the monoclinic cell lies 35 to 37% of the way from the pure phase to the tetragonal phase, so its permittivity can be far from an undistorted one's.", "r²SCAN+rVV10": 21.1, "r²SCAN": 21.2, "PBEsol": 21.6, "LDA": 20.7}], "agreement": {"margin": 0.2, "all methods": {"on_each_member's_sign": {"agree": 2, "disagree": 0}, "on_each_pair's_order": {"agree": 1, "disagree": 0}}, "r²SCAN against r²SCAN+rVV10": {"on_each_member's_sign": {"agree": 2, "disagree": 0}, "on_each_pair's_order": {"agree": 1, "disagree": 0}, "mean_difference": -2.35, "mean_absolute_difference_as_percent_of_the_mean_size": 9.7, "mean_absolute_difference_in_changes_between_members_as_percent_of_their_mean_size": 60.5}, "PBEsol against r²SCAN+rVV10": {"on_each_member's_sign": {"agree": 2, "disagree": 0}, "on_each_pair's_order": {"agree": 1, "disagree": 0}, "mean_difference": -1.9, "mean_absolute_difference_as_percent_of_the_mean_size": 9.5, "mean_absolute_difference_in_changes_between_members_as_percent_of_their_mean_size": 59.3}}}]}